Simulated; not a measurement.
{"reaction": "[Ce(C₆H₆O₇)(H₂O)₅]²⁺ ⇌ [Ce(C₆H₅O₇)(H₂O)₅]⁺ + H⁺", "what": "Loss of a proton from Ce(IV) with 1 × citrate, at a net charge of +2", "ligand": {"name": "citrate", "as_a_neutral_molecule": "C₆H₈O₇", "SMILES_without_its_movable_protons,_and_with_its_donors_numbered": "[O-:1]C(CC([O-:4])=[O:5])(CC([O-:6])=[O:7])C([O-:2])=[O:3]"}, "about": "An equilibrium in water at 25 °C and infinite dilution, of the sort that decides what wet etches, cleans and polishes dissolve and keep in solution. A complex here has one central atom, and is given in its lowest form found, with whatever number of bound waters that has. Ions and ligands are crossed to fill series, so many of these species would really precipitate, polymerise or react further, or form too slowly to be seen, and none of that is considered.", "series": ["Loss of a proton from M(IV) with 1 × citrate, at a net charge of +2", "Loss of a proton from Ce(IV) with 1 × L, at a net charge of +2", "Loss of a proton from Ce(IV) with n × citrate, at a net charge of +5 − 3n", "Loss of a proton from Ce(IV) with 1 × citrate, at a net charge of q"], "method": {"solvent": "There are two models of the water, both inside a continuum. The fuller one gives each solute 12 explicit outer waters, beyond any that are bound to its centre. The other has no outer waters. The continuum has no hydrogen bonds, and hydrates small or highly charged ions too weakly, so without outer waters a reaction that neutralises charge is often too favourable by many powers of ten.", "structures": "The learned potential OrbMol-v2, with a cheap continuum and corrections from DFT, searched the number of bound waters, the donors, the protons' places, the shape and the conformation. The lowest forms were then relaxed in B3LYP-D4 by PySCF, in C-PCM water with SMD's radii, with def2-SVP on H to F, def2-TZVP on heavier atoms (less the main groups' f functions), and diffuse functions on N, chalcogens and halogens. They were ranked by their free energy in ωB97M-V, the main method, less 8 kJ/mol for each bound water, which is our estimate of its gain from outer waters. The lowest was given outer waters, as were any close second and any likely form with one or two more bound waters, which may last only among outer ones. The lowest of those was then taken, by that method and the potential's vibrations, or by DFT's own where those were in doubt. It's used in every method. The model with no outer waters uses the form from which that cluster was begun, which needn't be its own lowest. Except under its clusters, a species is described below as it is with no outer waters.", "outer_waters": "The learned potential searched about 250 arrangements of the outer waters on that form, and B3LYP-D4 relaxed the whole of the likeliest cluster in which the solute keeps its protons and ligands. Its vibrations are from one-sided differences of DFT's forces, less the potential's estimate of their anharmonic error. A solute X has the chemical potential of X(H₂O)₁₂, less that of (H₂O)₁₂ at a twelfth of the liquid's concentration. One minimum so stands for the liquid's many arrangements. Bound waters may come off as it relaxes, which leaves more than 12 outer ones, and those further ones are subtracted at water's own chemical potential. The solute's conformation isn't searched again among the waters, so it may keep an inner hydrogen bond that they would really open. A free ligand, or an ion with only water's ligands, usually has the mean of two or three independent searches. Any CCSD(T) value with outer waters is ωB97M-V's, plus what CCSD(T) changes in the reaction without them, in which each proton is for this counted as H₃O⁺ less H₂O. There is none if a species has another form among the waters.", "free_energies": "All methods share the terms for nuclear motion: a rigid rotor with B3LYP-D4's unscaled harmonic vibrations, from differences of its forces, with Grimme's free-rotor entropy for modes under about 100 cm⁻¹. Small imaginary wavenumbers, which waters' nearly free turns often give, count as real. The terms include the spin's multiplicity and the symmetry number, which for a complex and its clusters is that of its donors on the nearest ideal polyhedron, halved if it's chiral and its ligand isn't. A linear complex has the whole molecule's, if that is larger. Other forms, conformers and orbital degeneracy aren't counted. Solutes are at 1 mol/L, and water is the pure liquid.", "stand_ins": "So it searched again, with a closed-shell element standing in for the centre, for the forms and outer waters of [Ce(C₆H₆O₇)(H₂O)₅]²⁺, and for the forms and outer waters of [Ce(C₆H₅O₇)(H₂O)₅]⁺. DFT relaxed both results with the real element, and the second was taken if it was clearly lower or a new form.", "energies": "Final energies are single points by PySCF, in the def2-TZVPD basis with density fitting, in SMD's continuum of water at 25 °C, with SMD18's radii for Br and I and at least 2 Å for each metal. Elements past Kr have def2's scalar-relativistic core potentials, and there is no other relativity, no spin–orbit coupling and no counterpoise correction. The second continuum is C-PCM, with 1.2 times the van der Waals radii (1.32 Å for H, and at least 2.4 Å for metals) and no surface tensions. The values in a vacuum are on the same structures. There most ions with two or more negative charges don't bind their last electrons, which only the basis holds in. Ce has def2-TZVP, with no diffuse functions.", "water": "With outer waters, a water molecule's chemical potential is the step from (H₂O)₁₂ to (H₂O)₁₃, by the means of about 16 searches of each. Without them, it's that of one molecule in the continuum, at 55.34 mol/L.", "protons": "With outer waters, the proton's chemical potential is calculated, as the step from (H₂O)₁₂ to H⁺(H₂O)₁₂. Without them it isn't calculated: its hydration free energy is −1112.5 kJ/mol, which Tissandier and colleagues derived from measurements (as given by Kelly, Cramer and Truhlar, J. Phys. Chem. B 111, 408).", "properties": "Charges, spins and Wiberg's bond orders are of ωB97M-V's orbitals in SMD, in intrinsic atomic orbitals that are built on the free atoms' Hartree–Fock orbitals. The frontier levels are that calculation's too, where the lowest empty one is often a diffuse state, and the dipole is about the centre of mass.", "tests": "Of 464 species that were searched again with twice the starts, 13 came out over 14 kJ/mol lower with outer waters, which is 2.5 powers of ten in a constant, and 13 as much higher. The largest fall was 25 kJ/mol. Of 925 searches of outer waters on ions that had several, 1 ended over 25 kJ/mol above their middle one, or the lower of two. Such a stray is left out, but wouldn't be noticed in a complex with a ligand, which nearly always has only one. In 189 reactions with no outer waters, ωB97M-V/def2-QZVPPD was 2.9 kJ/mol from the main method on average (4.2% of their free energies' mean size). In 189 reactions with no outer waters, ωB97M-V by Psi4 was 0.9 kJ/mol from the main method on average (1.3% of their free energies' mean size).", "runs": "The runs below include those on rival forms, whose warnings needn't apply to the forms that are used."}, "results": [{"model": "with 12 outer waters", "equation": "[Ce(C₆H₆O₇)(H₂O)₅]²⁺ ⇌ [Ce(C₆H₅O₇)(H₂O)₅]⁺ + H⁺", "known_error": "Against 183 pKa values of complexes and oxoacids that were measured, or follow from measured constants, ωB97M-V's values with 12 outer waters were 1.6 powers of ten off on average (26% of their mean size), with a mean error of −0.3. The other methods' average misses were: PBE0-D3(BJ) 2.2, r²SCAN-D4 2.6, CCSD(T) 2.1 (on 81). Between like-charged cases that differ only in the ion or the ligand, the 1548 changes were off by 55% of their measured mean size, and 90% of the 1221 of a power of ten or more had the right sign. Within one oxidation state, the 563 changes were off by 80% of their measured mean size, and 85% of the 362 of a power of ten or more had the right sign. The check of ωB97M-V, whose marks were 2 powers of ten, 50% and 85%, was missed. For the 27 with this case's charges, the mean error was −0.4, with a standard deviation of 1.6. For the 13 with this ligand, the mean error was −0.9, with a standard deviation of 1.4. Too few have this ion to give an error for those.", "scatter": "Independent searches of one solute's outer waters scatter by about 6 kJ/mol, which here is a standard deviation of about 1.4 in the value.", "pKa": {"ωB97M-V": -1.2, "PBE0-D3(BJ)": -1.9, "r²SCAN-D4": -2.3}, "agreement": "The 3 methods agree in sign, and span 1.1, or 92% of ωB97M-V's value. They share the structures and the model of the water, whose errors aren't in that spread."}, {"model": "with no outer waters", "equation": "[Ce(C₆H₆O₇)(H₂O)₅]²⁺ ⇌ [Ce(C₆H₅O₇)(H₂O)₅]⁺ + H⁺", "known_error": "Against 184 pKa values of complexes and oxoacids that were measured, or follow from measured constants, ωB97M-V's values with no outer waters were 3.7 powers of ten off on average (61% of their mean size), with a mean error of −1.6. The other methods' average misses were: PBE0-D3(BJ) 3.7, r²SCAN-D4 3.6, LC-ωPBE-D3(BJ) 3.8, CCSD(T) 4.3 (on 98). Between like-charged cases that differ only in the ion or the ligand, the 1583 changes were off by 91% of their measured mean size, and 87% of the 1256 of a power of ten or more had the right sign. Within one oxidation state, the 564 changes were off by 118% of their measured mean size, and 85% of the 363 of a power of ten or more had the right sign. The check of ωB97M-V, whose marks were 2 powers of ten, 50% and 85%, was missed. For the 27 with this case's charges, the mean error was −3.1, with a standard deviation of 2.6. For the 13 with this ligand, the mean error was −1.4, with a standard deviation of 2.1. Too few have this ion to give an error for those.", "pKa": {"ωB97M-V": -1.7, "PBE0-D3(BJ)": -0.3, "r²SCAN-D4": -1.2, "LC-ωPBE-D3(BJ)": 0.4}, "agreement": "The 4 methods differ in sign, and span 2.1, or 124% of ωB97M-V's value. They share the structures and the model of the water, whose errors aren't in that spread.", "in_another_continuum": {"ωB97M-V in C-PCM": -4.6}}], "free_energy's_parts_kJ_per_mol": {"ωB97M-V energy in a vacuum": 815.7, "ωB97M-V SMD solvation": 338.9, "the protons' cited hydration": -1112.5, "B3LYP-D4 nuclear motion, with spin and symmetry": -51.5, "total with no outer waters": -9.5, "ωB97M-V change to the model with outer waters": 2.4, "total with 12 outer waters": -7.0}, "species": [{"species": "[Ce(C₆H₆O₇)(H₂O)₅]²⁺", "spin": "singlet", "coordination_number": 8, "shape": "square antiprismatic", "bonds_to_the_centre": [{"donor": "alcohol O of C₆H₆O₇", "B3LYP-D4_lengths_Å": [2.084], "ωB97M-V_bond_orders": [1.23]}, {"donor": "carboxyl O (like atom 2) of C₆H₆O₇", "B3LYP-D4_lengths_Å": [2.294], "ωB97M-V_bond_orders": [0.66]}, {"donor": "carboxyl O (like atom 4) of C₆H₆O₇", "B3LYP-D4_lengths_Å": [2.552], "ωB97M-V_bond_orders": [0.33]}, {"donor": "H₂O", "B3LYP-D4_lengths_Å": [2.471, 2.494, 2.504, 2.509, 2.519], "ωB97M-V_bond_orders": [0.4, 0.38, 0.37, 0.37, 0.37]}], "ωB97M-V_charges_e": {"Ce": 1.47, "C₆H₆O₇": -0.51, "H₂O, on average": 0.21}, "the_ligands'_movable_protons_are_on": {"carboxyl O (like atom 4)": 2}, "most_positive_proton": {"on": "O", "ωB97M-V_charge_e": 0.439, "B3LYP-D4_bond_length_Å": 0.978}, "ωB97M-V_levels_eV": {"highest filled": -10.187, "lowest empty": -2.112}, "ωB97M-V_dipole_D": 22.55, "ωB97M-V_SMD_solvation_energy_kJ_per_mol": -971.5, "B3LYP-D4_zero_point_energy_kJ_per_mol": 655.0, "symmetry_number": 0.5, "searched": {"relaxations by the learned potential": 560, "constitutions ranked by DFT": 64, "forms that DFT began to relax": 18}, "other_forms": [{"form": "[Ce(C₆H₆O₇)(H₂O)₆]²⁺", "spin": "singlet", "shape": "tricapped trigonal prismatic", "donors": {"alcohol O of C₆H₆O₇": 1, "carboxyl O (like atom 4) of C₆H₆O₇": 1, "carboxyl O (like atom 2) of C₆H₆O₇": 1, "H₂O": 6}, "the_ligands'_movable_protons_are_on": {"carboxyl O (like atom 4)": 1, "carboxyl O (like atom 2)": 1}, "free_energy_above_it_with_no_outer_waters_kJ_per_mol": {"ωB97M-V": 16.1, "PBE0-D3(BJ)": 23.4, "r²SCAN-D4": 16.8, "LC-ωPBE-D3(BJ)": 24.2}}], "B3LYP-D4_harmonic_wavenumbers_cm⁻¹": "24 38 49 56 63 68 74 78 92 93 96 102 106 112 120 122 124 135 149 167 181 211 223 231 241 244 259 261 266 283 286 300 302 320 324 336 350 374 402 453 458 462 469 483 498 506 506 554 580 618 626 662 688 699 769 822 840 882 914 934 942 1073 1088 1162 1181 1205 1214 1262 1293 1313 1340 1371 1378 1422 1438 1556 1562 1565 1565 1589 1680 1691 1732 3060 3071 3120 3128 3443 3671 3688 3737 3737 3739 3740 3792 3818 3818 3819 3821", "B3LYP-D4_atoms_Å": "Ce 0.000 0.000 0.000; O 0.491 1.611 -1.227; C 0.480 1.574 -2.631; C -0.910 2.013 -3.134; C -2.060 1.281 -2.494; O -1.982 0.545 -1.512; O -3.214 1.520 -3.083; C 1.541 2.514 -3.203; C 2.960 2.166 -2.834; O 3.318 1.188 -2.195; O 3.828 3.055 -3.307; C 0.733 0.094 -3.057; O 1.014 -0.199 -4.215; O 0.567 -0.751 -2.092; H -0.988 1.912 -4.226; H -1.053 3.082 -2.903; H 1.341 3.543 -2.863; H 1.480 2.533 -4.302; O 2.458 -0.257 -0.025; O 0.667 -1.563 1.859; O -1.906 0.653 1.496; O -1.457 -2.033 -0.139; O 0.754 1.628 1.733; H -3.939 1.057 -2.616; H 4.738 2.797 -3.061; H 2.930 0.066 0.759; H 2.800 0.261 -0.791; H 1.417 -1.274 2.404; H -0.044 -1.785 2.483; H -1.962 1.593 1.732; H -2.786 0.413 1.159; H -1.973 -2.111 -0.958; H -1.011 -2.888 -0.021; H 0.773 1.299 2.647; H 1.633 2.008 1.570", "forms_compared_with_outer_waters": {"about": "Each is from its own search, and as DFT left it. Their free energies are by ωB97M-V and the learned potential's vibrations, and are unsure by about 10 kJ/mol. ", "forms": [{"form": "[Ce(C₆H₆O₇)(H₂O)₅]²⁺", "spin": "singlet", "shape": "square antiprismatic", "donors": {"alcohol O of C₆H₆O₇": 1, "carboxyl O (like atom 4) of C₆H₆O₇": 1, "carboxyl O (like atom 2) of C₆H₆O₇": 1, "H₂O": 5}, "the_ligands'_movable_protons_are_on": {"carboxyl O (like atom 4)": 2}, "free_energy_kJ_per_mol": 0}, {"form": "[Ce(C₆H₆O₇)(H₂O)₆]²⁺", "spin": "singlet", "shape": "capped square antiprismatic", "donors": {"alcohol O of C₆H₆O₇": 1, "carboxyl O (like atom 4) of C₆H₆O₇": 1, "carboxyl O (like atom 2) of C₆H₆O₇": 1, "H₂O": 6}, "the_ligands'_movable_protons_are_on": {"carboxyl O (like atom 4)": 1, "carboxyl O (like atom 2)": 1}, "free_energy_kJ_per_mol": 31}]}, "its_clusters_with_outer_waters": [{"hydrogen_bonds_given_to_the_outer_waters": 10, "hydrogen_bonds_taken_from_them": 7, "ωB97M-V_charge_on_them_e": 0.54, "B3LYP-D4_bonds_to_the_centre_Å": {"alcohol O of C₆H₆O₇": [2.087], "carboxyl O (like atom 2) of C₆H₆O₇": [2.328], "carboxyl O (like atom 4) of C₆H₆O₇": [2.515], "H₂O": [2.441, 2.508, 2.512, 2.529, 2.534]}, "ωB97M-V_chemical_potential_less_that_with_no_outer_waters_kJ_per_mol": -30.3}], "the_first_cluster's_B3LYP-D4_atoms_Å": "Ce 0.000 0.000 0.000; O 0.200 1.762 -1.099; C 0.070 1.870 -2.486; C -1.389 2.220 -2.826; C -2.388 1.293 -2.175; O -2.094 0.450 -1.318; O -3.616 1.451 -2.581; C 1.028 2.965 -3.017; C 2.469 2.604 -2.740; O 2.968 2.658 -1.612; O 3.137 2.181 -3.783; C 0.421 0.477 -3.093; O 0.572 0.328 -4.310; O 0.522 -0.460 -2.222; H -1.559 2.220 -3.912; H -1.609 3.238 -2.464; H 0.785 3.898 -2.489; H 0.870 3.101 -4.093; O 2.499 0.196 -0.170; O 0.968 -1.672 1.631; O -1.905 -0.094 1.629; O -1.144 -2.178 -0.609; O 0.514 1.685 1.689; H -4.260 0.812 -2.087; H 4.052 1.795 -3.517; H 2.940 0.099 0.710; H 2.737 1.075 -0.525; H 1.886 -1.414 1.886; H 0.444 -1.603 2.471; H -2.202 0.835 1.820; H -2.676 -0.598 1.265; H -1.043 -2.390 -1.550; H -0.826 -2.980 -0.092; H 0.873 1.386 2.566; H 1.092 2.437 1.364; O -5.228 -0.163 -1.398; H -5.891 0.305 -0.867; H -4.719 -0.720 -0.757; O -0.300 -4.115 0.972; H -1.042 -4.068 1.622; H 0.371 -3.498 1.325; O 5.321 0.962 -3.183; H 5.844 1.371 -2.476; H 4.907 0.150 -2.775; O 1.438 0.696 4.028; H 1.477 1.250 4.822; H 0.717 0.039 4.174; O 3.978 -1.171 -2.221; H 3.404 -1.370 -2.999; H 3.385 -0.797 -1.537; O -2.131 2.551 2.028; H -2.329 2.867 2.923; H -1.152 2.468 1.992; O 2.541 -1.650 -4.551; H 1.778 -1.029 -4.542; H 2.144 -2.533 -4.592; O -3.700 -1.653 0.326; H -4.086 -2.418 0.780; H -2.890 -1.988 -0.126; O 1.928 3.702 0.714; H 2.271 3.378 -0.152; H 2.715 3.948 1.223; O -0.582 -1.134 3.790; H -1.248 -0.779 3.155; H -1.034 -1.795 4.335; O -2.500 -3.794 2.615; H -2.414 -4.074 3.540; H -2.637 -2.834 2.661; O 3.290 -0.410 2.340; H 4.122 -0.753 2.699; H 2.816 0.038 3.079"}, {"species": "[Ce(C₆H₅O₇)(H₂O)₅]⁺", "spin": "singlet", "coordination_number": 8, "shape": "dodecahedral", "bonds_to_the_centre": [{"donor": "alcohol O of C₆H₅O₇", "B3LYP-D4_lengths_Å": [2.096], "ωB97M-V_bond_orders": [1.2]}, {"donor": "carboxyl O (like atom 4) of C₆H₅O₇", "B3LYP-D4_lengths_Å": [2.275], "ωB97M-V_bond_orders": [0.69]}, {"donor": "carboxyl O (like atom 2) of C₆H₅O₇", "B3LYP-D4_lengths_Å": [2.391], "ωB97M-V_bond_orders": [0.51]}, {"donor": "H₂O", "B3LYP-D4_lengths_Å": [2.502, 2.505, 2.511, 2.529, 2.56], "ωB97M-V_bond_orders": [0.37, 0.37, 0.36, 0.35, 0.34]}], "ωB97M-V_charges_e": {"Ce": 1.42, "C₆H₅O₇": -1.46, "H₂O, on average": 0.21}, "the_ligands'_movable_protons_are_on": {"carboxyl O (like atom 4)": 1}, "most_positive_proton": {"on": "O", "ωB97M-V_charge_e": 0.437, "B3LYP-D4_bond_length_Å": 0.971}, "ωB97M-V_levels_eV": {"highest filled": -10.113, "lowest empty": -1.889}, "ωB97M-V_dipole_D": 38.61, "ωB97M-V_SMD_solvation_energy_kJ_per_mol": -632.6, "B3LYP-D4_zero_point_energy_kJ_per_mol": 621.6, "symmetry_number": 0.5, "searched": {"relaxations by the learned potential": 1176, "constitutions ranked by DFT": 128, "forms that DFT began to relax": 31}, "other_forms": [{"form": "[Ce(C₆H₆O₇)(OH)(H₂O)₃]⁺", "spin": "singlet", "shape": "pentagonal bipyramidal", "donors": {"alcohol O of C₆H₆O₇": 1, "carboxyl O (like atom 4) of C₆H₆O₇": 1, "carboxyl O (like atom 2) of C₆H₆O₇": 1, "H₂O": 3, "OH": 1}, "the_ligands'_movable_protons_are_on": {"carboxyl O (like atom 4)": 2}, "free_energy_above_it_with_no_outer_waters_kJ_per_mol": {"ωB97M-V": 9.2, "PBE0-D3(BJ)": 10.6, "r²SCAN-D4": 18.6, "LC-ωPBE-D3(BJ)": 2.2}}], "B3LYP-D4_harmonic_wavenumbers_cm⁻¹": "22 41 45 52 58 70 75 90 95 103 109 114 115 120 124 133 139 143 167 176 188 198 204 223 232 238 244 257 267 273 277 306 309 323 329 332 338 356 383 421 440 456 464 474 479 498 524 553 591 629 685 710 746 819 855 892 919 942 960 1004 1072 1109 1133 1214 1272 1313 1325 1332 1350 1389 1407 1417 1490 1555 1557 1557 1558 1560 1604 1631 1738 2770 3059 3061 3128 3146 3741 3743 3743 3744 3745 3822 3824 3824 3825 3826", "B3LYP-D4_atoms_Å": "Ce 0.000 0.000 0.000; O -1.658 1.173 -0.520; C -1.691 1.994 -1.661; C -0.957 3.317 -1.365; C 0.464 3.211 -0.816; O 0.879 2.063 -0.384; O 1.170 4.225 -0.781; C -3.181 2.247 -2.003; C -3.525 3.327 -3.016; O -2.882 3.331 -4.170; O -4.404 4.151 -2.799; C -0.952 1.207 -2.780; O -0.212 0.258 -2.368; O -1.085 1.527 -3.978; H -1.544 3.865 -0.609; H -0.919 3.952 -2.262; H -3.686 2.511 -1.066; H -3.622 1.304 -2.369; O 2.176 -0.605 -1.096; O 0.466 1.001 2.245; O -1.804 -0.826 1.567; O -0.712 -2.213 -0.934; O 1.110 -1.811 1.430; H -2.155 2.616 -4.191; H 2.933 -0.710 -0.495; H 2.471 0.008 -1.789; H 1.288 1.514 2.325; H 0.443 0.409 3.015; H -2.696 -0.823 1.181; H -1.671 -1.723 1.915; H -1.185 -2.162 -1.781; H -1.270 -2.754 -0.351; H 1.477 -2.559 0.932; H 1.831 -1.499 2.002", "forms_compared_with_outer_waters": {"about": "Each is from its own search, and as DFT left it. Their free energies are by ωB97M-V and the learned potential's vibrations, and are unsure by about 10 kJ/mol. ", "forms": [{"form": "[Ce(C₆H₅O₇)(H₂O)₅]⁺", "spin": "singlet", "shape": "dodecahedral", "donors": {"alcohol O of C₆H₅O₇": 1, "carboxyl O (like atom 4) of C₆H₅O₇": 1, "carboxyl O (like atom 2) of C₆H₅O₇": 1, "H₂O": 5}, "the_ligands'_movable_protons_are_on": {"carboxyl O (like atom 4)": 1}, "free_energy_kJ_per_mol": 0}, {"form": "[Ce(C₆H₅O₇)(H₂O)₆]⁺", "spin": "singlet", "shape": "capped square antiprismatic", "donors": {"alcohol O of C₆H₅O₇": 1, "carboxyl O (like atom 4) of C₆H₅O₇": 1, "carboxyl O (like atom 2) of C₆H₅O₇": 1, "H₂O": 6}, "the_ligands'_movable_protons_are_on": {"carboxyl O (like atom 4)": 1}, "free_energy_kJ_per_mol": 11}]}, "its_clusters_with_outer_waters": [{"hydrogen_bonds_given_to_the_outer_waters": 9, "hydrogen_bonds_taken_from_them": 5, "ωB97M-V_charge_on_them_e": 0.39, "B3LYP-D4_bonds_to_the_centre_Å": {"alcohol O of C₆H₅O₇": [2.116], "carboxyl O (like atom 4) of C₆H₅O₇": [2.298], "carboxyl O (like atom 2) of C₆H₅O₇": [2.454], "H₂O": [2.413, 2.449, 2.472, 2.493, 2.592]}, "ωB97M-V_chemical_potential_less_that_with_no_outer_waters_kJ_per_mol": -35.0}], "the_first_cluster's_B3LYP-D4_atoms_Å": "Ce 0.000 0.000 0.000; O -1.745 0.907 -0.780; C -1.800 1.624 -1.984; C -1.257 3.054 -1.770; C 0.136 3.156 -1.160; O 0.634 2.134 -0.567; O 0.749 4.239 -1.235; C -3.283 1.648 -2.432; C -3.697 2.592 -3.550; O -2.992 2.581 -4.668; O -4.677 3.317 -3.449; C -0.894 0.861 -2.984; O -0.032 0.100 -2.451; O -1.027 1.018 -4.220; H -1.942 3.574 -1.080; H -1.256 3.621 -2.711; H -3.880 1.913 -1.551; H -3.571 0.629 -2.740; O 2.339 -0.225 -0.691; O 0.262 1.221 2.064; O -1.879 -0.696 1.484; O -0.407 -2.311 -0.777; O 1.291 -1.618 1.560; H -2.193 1.954 -4.589; H 2.509 -1.137 -1.024; H 2.753 0.427 -1.321; H 1.126 1.703 2.123; H 0.104 0.771 2.939; H -2.559 -1.169 0.933; H -1.634 -1.318 2.193; H -1.050 -2.351 -1.541; H -0.776 -2.937 -0.101; H 1.705 -2.298 1.005; H 2.051 -1.120 1.987; O 2.198 -2.833 -1.567; H 2.599 -3.644 -1.222; H 1.260 -2.835 -1.263; O -1.027 -1.726 -5.046; H -1.101 -0.752 -4.987; H -0.090 -1.882 -4.790; O 2.718 2.385 2.100; H 2.936 2.861 1.258; H 2.915 3.010 2.815; O -2.262 -2.420 -2.709; H -2.571 -3.328 -2.840; H -1.854 -2.161 -3.578; O 3.266 -0.253 2.699; H 3.172 0.697 2.448; H 4.133 -0.522 2.361; O 3.456 1.673 -2.204; H 4.377 1.493 -2.446; H 3.496 2.412 -1.550; O 3.227 3.652 -0.279; H 2.343 3.979 -0.598; H 3.815 4.422 -0.270; O -3.571 -2.178 -0.043; H -3.079 -2.968 0.264; H -3.271 -2.059 -0.963; O -0.580 -2.600 3.239; H -0.315 -3.220 3.936; H 0.236 -2.379 2.724; O 1.581 -1.540 -4.003; H 1.909 -2.154 -3.315; H 1.088 -0.870 -3.478; O -1.631 -3.937 1.019; H -1.325 -3.603 1.894; H -1.459 -4.890 1.016; O -0.192 -0.028 4.402; H -0.986 0.318 4.839; H -0.426 -0.942 4.130"}], "run_times": ["a search by a learned potential (OrbMol-v2, with a cheap continuum), with single points and forces by B3LYP-D4 in C-PCM water in PySCF, 3 runs (37 to 44 atoms): 2,595 to 3,487 s each on 16 vCPUs (AMD EPYC, Intel Xeon).", "relaxation of the likeliest forms by B3LYP-D4 in C-PCM water, in PySCF, 6 runs (37 to 43 atoms): 2,764 to 7,203 s each on 16 vCPUs (AMD EPYC, Intel Xeon).", "a search by a learned potential (OrbMol-v2, with a cheap continuum and a closed-shell stand-in for the centre), with single points and forces by B3LYP-D4 in C-PCM water in PySCF, 2 runs (43 to 44 atoms): 3,674 to 4,622 s each on 16 vCPUs (AMD EPYC, Intel Xeon).", "a search by a learned potential (OrbMol-v2, with a cheap continuum), with single points by B3LYP-D4 in C-PCM water in PySCF (3 atoms): 18 s on 8 vCPUs (AMD EPYC).", "relaxation of the likeliest forms by B3LYP-D4 in C-PCM water, in PySCF (3 atoms): 17 s on 4 vCPUs (AMD EPYC).", "vibrations by B3LYP-D4 in C-PCM water, in PySCF (3 atoms): 5 s on 4 vCPUs (AMD EPYC).", "def2-TZVPD single points in PySCF, in four functionals in SMD water, and in ωB97M-V also in C-PCM and a vacuum (3 atoms): 11 s on 4 vCPUs (AMD EPYC).", "def2-TZVPD single points in PySCF, in four functionals in SMD water, and in ωB97M-V also in C-PCM and a vacuum, 18 runs (31 to 41 atoms): 902 to 2,686 s each on 16 vCPUs (AMD EPYC, Intel Xeon).", "vibrations by B3LYP-D4 in C-PCM water, in PySCF, 7 runs (31 to 38 atoms): 1,216 to 2,481 s each on 32 vCPUs (AMD EPYC, Intel Xeon).", "a search of outer waters by a learned potential (OrbMol-v2, with a cheap continuum), 4 runs (70 to 74 atoms): 1,410 to 2,022 s each on 32 vCPUs (AMD EPYC, Intel Xeon).", "relaxation with outer waters by B3LYP-D4 in C-PCM water, in PySCF, 8 runs (70 to 74 atoms): 2,993 to 4,925 s each on 32 vCPUs (AMD EPYC, Intel Xeon).", "a search of outer waters by a learned potential (OrbMol-v2, with a cheap continuum), with a closed-shell stand-in for the centre, 4 runs (70 to 74 atoms): 1,476 to 3,059 s each on 32 vCPUs (AMD EPYC, Intel Xeon).", "def2-TZVPD single points in PySCF, in three functionals in SMD water, 4 runs (70 to 74 atoms): 2,238 to 2,757 s each on 60 vCPUs (AMD EPYC, Intel Xeon).", "vibrations with outer waters by B3LYP-D4 in C-PCM water, in PySCF, 12 runs (70 to 71 atoms): 4,103 to 8,894 s each on 32 vCPUs (AMD EPYC, Intel Xeon).", "a search by a learned potential (OrbMol-v2, with a cheap continuum), with single points by B3LYP-D4 in C-PCM water in PySCF (40 atoms): 2,484 s on 16 vCPUs (AMD EPYC).", "a search for forms with more bound waters by a learned potential (OrbMol-v2, with a cheap continuum), with single points by B3LYP-D4 in C-PCM water in PySCF (37 atoms): 180 s on 16 vCPUs (AMD EPYC)."]}